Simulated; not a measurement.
{"formula": "Eu6NbO12", "space_group": "R-3", "property": "band gap", "method": {"name": "HSE06, without phonons or spin–orbit coupling", "program": "dft", "known_error": "In our tests HSE06 and r²SCAN disagreed on which magnets are half-metals, as on Co₂MnSi and Co₂FeSi, and we have no test of one spin's gap against measurement."}, "notes": ["HSE06 exaggerates a metal's splitting of the spins, and can make a half-metal of one that really has no such gap, or no moments.", "The calculation keeps the crystal's symmetry, so it could miss a gap that needs orbitals or charges to order, or atoms to pair.", "The remaining notes are on the crystal's structure and ground state.", "r²SCAN can make the volume of a compound of divalent Eu 5% too small. It also binds trivalent Eu too weakly, by about 0.6 eV for each Eu atom beyond its usual error, in our test against measurement.", "r²SCAN can choose the wrong magnetic order in a metal."], "caution": "The crystal's structure or ground state is in some doubt; see the notes after the results.", "values": {"band_gap_eV": 0.0, "gap_of_one_spin_eV": 5.57}, "structure": {"cell": {"a": 9.911, "c": 9.512}, "sites": [["Eu", "18f", 0.0488, 0.2585, 0.6527], ["Nb", "3a", 0, 0, 0], ["O", "18f", 0.0337, 0.2249, 0.4017], ["O", "18f", 0.0409, 0.1901, 0.8908]], "relaxed_in": "r²SCAN", "starting_structure": "a guess, made by putting other elements into another crystal's structure, and relaxing or resizing it with learned potentials"}, "ground_state": {"method": "r²SCAN", "program": "dft", "energy_above_hull_meV_per_atom": 0, "band_gap_eV": 0.0, "magnetic_order": "ferromagnetic"}, "notes_on_the_results": {"notes": ["It is a half-metal in HSE06: the minority spin has a gap of 5.57 eV, with the Fermi level about 0.8 eV above the gap's lower edge.", "In r²SCAN it is a half-metal too.", "The remaining notes are on the crystal's structure and ground state.", "Its Eu has a moment of about 6 μB, which marks it as trivalent, or nearly so. The real trivalent ion has no moment in its ground state, since its orbital moment, which is left out here, cancels its spin. r²SCAN also puts its one empty majority-spin 4f level at or just above the Fermi level, which closes any real gap or makes it far too narrow.", "r²SCAN puts europium's filled 4f states too high, which often closes a gap, and then makes its magnetic order unreliable. In that functional the crystal's electrons nearly fill whole bands, so the real one may well be a semiconductor."]}, "run_times": {"this_property": ["HSE06 single point with band energies (19 atoms, 4×4×4 k-mesh, bands at 6 k-points, spin-polarised): 3.8 min on 16 vCPUs (Intel Xeon).", "HSE06 single point with band energies (19 atoms, 4×4×4 k-mesh, bands at 6 k-points, spin-polarised): 82 s on 32 vCPUs (Intel Xeon).", "PBEsol+U single point, 2 runs (19 atoms, 3×3×3 k-mesh, spin-polarised): 18 to 19 s each on 4 vCPUs (Intel Xeon).", "PBEsol+U search for the lowest filling of the orbitals (19 atoms, 3×3×3 k-mesh, spin-polarised, light settings): 5.5 min on 4 vCPUs (Intel Xeon).", "Together these used 2.2 vCPU-hours."]}}